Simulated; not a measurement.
{"formula": "Mo2NiPt", "space_group": "Pmmn", "property": "optical response and colour of a metal", "method": {"name": "r²SCAN", "program": "dft", "known_error": "In our tests on 21 metals, its reflectance near 633 nm missed the measured one by 4 percentage points in the median, but by 19 to 28 in copper, TiN and AuAl₂, and in an earlier test by 38 in VN."}, "notes": ["The spectrum is that of independent particles, without local fields or spin–orbit coupling. The free electrons' damping isn't calculated, but taken as 0.1 eV. The transitions between bands are smeared by 0.1 eV, and their lifetimes, which would smooth peaks and dips, are left out.", "A reflectance is a flat surface's at normal incidence, and the colour is that of its mirror reflection in daylight. They and ε are means over polarisations. The film is free-standing and has that mean ε, and the sunlight is AM1.5G. The sphere is far smaller than the wavelength, and a value for a range is a mean over photon energy. The dip is the lowest clear local minimum from 390 to 750 nm, and its place is only rough.", "The lowest plasmon is taken as the first energy at which ε₁ rises through zero with an ε₂ under 2, or under 5 if that zero is sharp. The strongest peak of energy loss can lie far higher. Over 8 eV ε₁ often grazes zero, so the plasmon can be many eV wide, and another zero could have counted. Its energy hasn't been tested against measurement."], "structure": {"origin_choice": 2, "cell": {"a": 4.374, "b": 5.317, "c": 4.838}, "sites": [["Mo", "4e", 0.25, -0.0001, 0.1646], ["Ni", "2a", 0.25, 0.25, 0.6646], ["Pt", "2b", 0.25, 0.75, 0.6499]], "relaxed_in": "r²SCAN", "starting_structure": "a calculated one from the Alexandria database"}, "values": {"unscreened_plasma_energy_of_free_electrons_eV": 4.8, "least_unscreened_plasma_energy_over_polarisations_eV": 3.34, "polarisation_of_plasmon_and_onset": "along b", "lowest_plasmon_eV": 13.26, "interband_onset_eV": null, "reflectance_percent": {"450 nm": 62, "550 nm": 60, "633 nm": 59, "650 nm": 60}, "permittivity_at_633_nm": {"ε1": 6.1, "ε2": 33}, "dip_in_reflectance": {"wavelength_nm": 620, "reflectance_percent": 59}, "interband_ε2": {"0.5 eV": 71, "0.75 eV": 55, "1 eV": 55, "1.25 eV": 42, "1.5 eV": 36, "2 eV": 33, "3 eV": 30, "5 eV": 11}, "colour_CIELAB": {"L*": 82, "a*": 0, "b*": -2, "C*": 2}, "sunlight_absorbed_by_an_opaque_piece_percent": 36, "daylight_through_a_10_nm_film_percent": 12, "width_of_hyperbolic_range_eV": 0.0, "absorption_of_a_small_sphere_in_water_um2_per_um3": {"400 to 700 nm": 7.8, "700 to 1350 nm": 3.3}, "mean_interband_ε2_from_800_to_2500_nm": 50}, "ground_state": {"method": "r²SCAN", "program": "dft", "energy_above_hull_meV_per_atom": 19, "magnetic_order": "none"}, "notes_on_the_results": {"notes": ["The free electrons' plasma energy is 4.80 eV (4.6 along a, 6.0 along b and 3.3 along c). The plasmon is given for light polarised along b, where the crystal conducts best. That polarisation's ε₁ first rises through zero at 1.96 eV, but with an ε₂ of 27 that is too damped to count as a plasmon. The lowest zero that is sharp, or has little loss, is the plasmon at 13.26 eV.", "For light polarised along b, the ε₂ of the transitions between bands is already over 1 at 0.3 eV, the lowest energy that is looked at, so no onset is given. A clear window, in which it stays under 1 just above the plasmon, is looked for only where the plasmon lies under 5 eV.", "At 633 nm, depending on the polarisation, it reflects 62% along a, 59% along b and 58% along c, a contrast of 4 points.", "The absorption of a small sphere of it in water has no strong, clear peak between 0.5 and 5 eV, but rises to 41 μm² per μm³ by 5 eV. The sphere's plasmon needs ε₁ near −3.5 and a small ε₂.", "From 0.42 eV to 1.95 eV, ε₁ is negative for one polarisation and positive for another, and that is the widest of several such stretches. But to count as hyperbolic it has to be larger in size than ε₂ in both, and no such range is 0.05 eV wide. Within that stretch it comes nearest at 1.37 eV, where ε is −1.2 + 43i along a, −14 + 37i along b and 14 + 36i along c."]}, "run_times": {"this_property": ["r²SCAN single point with independent-particle optics (8 atoms, 504 k-points, 252-point k-mesh for the optics, 141 bands, k·p interpolation between the k-points): 1.8 min on 4 vCPUs (AMD EPYC)."]}}